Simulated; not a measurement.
{"formula": "TiTaSbO6", "space_group": "P-1", "property": "infrared spectrum", "method": {"name": "r²SCAN, from the harmonic vibrations at Γ and the Born charges", "program": "dft", "known_error": "In our tests of r²SCAN on 200 measured infrared and Raman lines of 41 crystals, half of the frequencies were within 1.6% and nine in ten within 7%, soft ones worst, but no intensity was compared with a measurement."}, "notes": ["By symmetry, the optical modes are 27Ag, seen in Raman spectra alone; and 24Au, seen in infrared spectra alone.", "Only a few kinds of bond are examined in naming a mode's motion, so it may also stretch others.", "The lines are at their harmonic, transverse frequencies. Stability away from Γ wasn't calculated. Intensities are areas, averaged over directions and for a mole of the formula as it's written. A relative one has the largest as 100, and is null where symmetry forbids the line. Only the main shares of the kinetic energy are given.", "The values leave out spin–orbit coupling.", "The remaining notes are on the crystal's structure and ground state.", "The gap in r²SCAN is typically 20 to 30% too narrow, by our tests."], "caution": "Some of these results are doubtful; see the notes after them.", "structure": {"cell": {"a": 4.837, "b": 5.507, "c": 8.65, "alpha": 91.55, "beta": 106.26, "gamma": 90.38}, "sites": [["Ti", "2i", 0.0643, 0.3274, 0.1528], ["Ta", "2i", 0.4138, 0.1752, 0.8482], ["Sb", "2i", 0.2981, 0.7424, 0.4991], ["O", "2i", 0.0945, 0.9244, 0.7772], ["O", "2i", 0.1741, 0.4311, 0.7743], ["O", "2i", 0.2214, 0.6527, 0.0606], ["O", "2i", 0.3424, 0.1514, 0.063], ["O", "2i", 0.3502, 0.4161, 0.3625], ["O", "2i", 0.4863, 0.0865, 0.6365]], "relaxed_in": "r²SCAN", "starting_structure": "a calculated one from the Materials Project"}, "values": {"infrared_active_lines": 24, "strongest_line_cm-1": 659, "its_intensity_km_per_mol": 1729, "total_intensity_km_per_mol": 15600, "highest_polar_longitudinal_frequency_cm-1": 897, "lines": [{"frequency_cm-1": 70, "symmetry": "Au", "relative_intensity": 6, "raman_active": false, "kinetic_energy": "Sb 64%, Ta 19%"}, {"frequency_cm-1": 89, "symmetry": "Ag", "relative_intensity": null, "raman_active": true, "kinetic_energy": "Sb 86%"}, {"frequency_cm-1": 100, "symmetry": "Ag", "relative_intensity": null, "raman_active": true, "kinetic_energy": "Ta 61%, O 20%"}, {"frequency_cm-1": 119, "symmetry": "Ag", "relative_intensity": null, "raman_active": true, "kinetic_energy": "Ta 77%"}, {"frequency_cm-1": 124, "symmetry": "Au", "relative_intensity": 3, "raman_active": false, "kinetic_energy": "Sb 56%, Ta 28%"}, {"frequency_cm-1": 129, "symmetry": "Ag", "relative_intensity": null, "raman_active": true, "kinetic_energy": "Ta 48%, Sb 29%"}, {"frequency_cm-1": 147, "symmetry": "Ag", "relative_intensity": null, "raman_active": true, "kinetic_energy": "O 64%, Ta 18%"}, {"frequency_cm-1": 148, "symmetry": "Au", "relative_intensity": 75, "raman_active": false, "kinetic_energy": "Sb 42%, O 42%"}, {"frequency_cm-1": 184, "symmetry": "Ag", "relative_intensity": null, "raman_active": true, "kinetic_energy": "Sb 39%, O 32%, Ti 17%"}, {"frequency_cm-1": 184, "symmetry": "Au", "relative_intensity": 14, "raman_active": false, "kinetic_energy": "O 57%, Ta 20%, Ti 20%"}, {"frequency_cm-1": 198, "symmetry": "Au", "relative_intensity": 21, "raman_active": false, "kinetic_energy": "O 61%, Ti 22%, Ta 15%"}, {"frequency_cm-1": 206, "symmetry": "Ag", "relative_intensity": null, "raman_active": true, "kinetic_energy": "O 44%, Sb 39%"}, {"frequency_cm-1": 208, "symmetry": "Au", "relative_intensity": 82, "raman_active": false, "kinetic_energy": "O 81%"}, {"frequency_cm-1": 219, "symmetry": "Ag", "relative_intensity": null, "raman_active": true, "kinetic_energy": "O 47%, Ti 25%, Sb 19%"}, {"frequency_cm-1": 226, "symmetry": "Ag", "relative_intensity": null, "raman_active": true, "kinetic_energy": "O 55%, Sb 29%"}, {"frequency_cm-1": 231, "symmetry": "Au", "relative_intensity": 92, "raman_active": false, "kinetic_energy": "O 74%"}, {"frequency_cm-1": 246, "symmetry": "Au", "relative_intensity": 72, "raman_active": false, "kinetic_energy": "O 72%, Sb 17%"}, {"frequency_cm-1": 255, "symmetry": "Ag", "relative_intensity": null, "raman_active": true, "kinetic_energy": "O 92%"}, {"frequency_cm-1": 261, "symmetry": "Ag", "relative_intensity": null, "raman_active": true, "kinetic_energy": "O 71%"}, {"frequency_cm-1": 267, "symmetry": "Ag", "relative_intensity": null, "raman_active": true, "kinetic_energy": "O 63%, Ti 28%"}, {"frequency_cm-1": 269, "symmetry": "Au", "relative_intensity": 57, "raman_active": false, "kinetic_energy": "O 72%, Ti 23%"}, {"frequency_cm-1": 284, "symmetry": "Au", "relative_intensity": 46, "raman_active": false, "kinetic_energy": "O 74%, Ti 21%"}, {"frequency_cm-1": 295, "symmetry": "Ag", "relative_intensity": null, "raman_active": true, "kinetic_energy": "O 77%, Ti 17%"}, {"frequency_cm-1": 312, "symmetry": "Ag", "relative_intensity": null, "raman_active": true, "kinetic_energy": "Ti 56%, O 34%"}, {"frequency_cm-1": 319, "symmetry": "Au", "relative_intensity": 18, "raman_active": false, "kinetic_energy": "Ti 45%, O 39%"}, {"frequency_cm-1": 333, "symmetry": "Au", "relative_intensity": 0, "raman_active": false, "kinetic_energy": "O 92%"}, {"frequency_cm-1": 360, "symmetry": "Au", "relative_intensity": 5, "raman_active": false, "kinetic_energy": "O 55%, Ti 37%"}, {"frequency_cm-1": 373, "symmetry": "Au", "relative_intensity": 39, "raman_active": false, "kinetic_energy": "O 66%, Ti 27%"}, {"frequency_cm-1": 376, "symmetry": "Ag", "relative_intensity": null, "raman_active": true, "kinetic_energy": "O 83%"}, {"frequency_cm-1": 401, "symmetry": "Ag", "relative_intensity": null, "raman_active": true, "kinetic_energy": "O 90%"}, {"frequency_cm-1": 407, "symmetry": "Au", "relative_intensity": 10, "raman_active": false, "kinetic_energy": "O 89%"}, {"frequency_cm-1": 423, "symmetry": "Ag", "relative_intensity": null, "raman_active": true, "kinetic_energy": "O 94%"}, {"frequency_cm-1": 429, "symmetry": "Au", "relative_intensity": 29, "raman_active": false, "kinetic_energy": "O 98%"}, {"frequency_cm-1": 436, "symmetry": "Ag", "relative_intensity": null, "raman_active": true, "kinetic_energy": "O 93%"}, {"frequency_cm-1": 448, "symmetry": "Ag", "relative_intensity": null, "raman_active": true, "kinetic_energy": "O 74%, Ti 21%", "motion": "stretches Ta–O"}, {"frequency_cm-1": 458, "symmetry": "Ag", "relative_intensity": null, "raman_active": true, "kinetic_energy": "O 95%"}, {"frequency_cm-1": 460, "symmetry": "Au", "relative_intensity": 5, "raman_active": false, "kinetic_energy": "O 93%"}, {"frequency_cm-1": 477, "symmetry": "Au", "relative_intensity": 78, "raman_active": false, "kinetic_energy": "O 87%", "motion": "stretches Ta–O"}, {"frequency_cm-1": 485, "symmetry": "Ag", "relative_intensity": null, "raman_active": true, "kinetic_energy": "O 90%"}, {"frequency_cm-1": 499, "symmetry": "Au", "relative_intensity": 32, "raman_active": false, "kinetic_energy": "O 92%"}, {"frequency_cm-1": 530, "symmetry": "Au", "relative_intensity": 63, "raman_active": false, "kinetic_energy": "O 94%", "motion": "stretches Ta–O"}, {"frequency_cm-1": 557, "symmetry": "Ag", "relative_intensity": null, "raman_active": true, "kinetic_energy": "O 98%", "motion": "stretches Ta–O"}, {"frequency_cm-1": 576, "symmetry": "Ag", "relative_intensity": null, "raman_active": true, "kinetic_energy": "O 91%", "motion": "stretches Ta–O and Ti–O"}, {"frequency_cm-1": 612, "symmetry": "Au", "relative_intensity": 28, "raman_active": false, "kinetic_energy": "O 95%"}, {"frequency_cm-1": 616, "symmetry": "Ag", "relative_intensity": null, "raman_active": true, "kinetic_energy": "O 98%"}, {"frequency_cm-1": 659, "symmetry": "Au", "relative_intensity": 100, "raman_active": false, "kinetic_energy": "O 89%", "motion": "stretches Ta–O and Ti–O"}, {"frequency_cm-1": 679, "symmetry": "Ag", "relative_intensity": null, "raman_active": true, "kinetic_energy": "O 89%", "motion": "stretches Ta–O and Ti–O"}, {"frequency_cm-1": 733, "symmetry": "Au", "relative_intensity": 9, "raman_active": false, "kinetic_energy": "O 94%", "motion": "stretches Ta–O and Ti–O"}, {"frequency_cm-1": 745, "symmetry": "Ag", "relative_intensity": null, "raman_active": true, "kinetic_energy": "O 93%", "motion": "stretches Ta–O and Ti–O"}, {"frequency_cm-1": 854, "symmetry": "Au", "relative_intensity": 18, "raman_active": false, "kinetic_energy": "O 98%", "motion": "stretches Ta–O and Ti–O"}, {"frequency_cm-1": 890, "symmetry": "Ag", "relative_intensity": null, "raman_active": true, "kinetic_energy": "O 97%", "motion": "stretches Ta–O and Ti–O"}]}, "ground_state": {"method": "r²SCAN", "program": "dft", "energy_above_hull_meV_per_atom": 8, "magnetic_order": "none"}, "notes_on_the_results": {"notes": ["The second strongest line, at 231 cm⁻¹, is 92% as strong as the strongest, so a small error could make them change places.", "The Born charges, as means over directions and each element's atoms, are 6.08 for Ti, 7.16 for Ta, 4.18 for Sb and −2.90 for O. A line's dipole needn't follow from the mean Born charges, since their principal values run from 3.39 to 4.97 for Sb and from −5.60 to −1.02 for O."]}, "run_times": {"this_property": ["r²SCAN DFPT Γ-point phonons, permittivity and Born charges with their ground state (18 atoms, 72 k-points, further k-points of its own for the field's response): 82 s on 16 vCPUs (Intel Xeon)."]}}